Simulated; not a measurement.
{"formula": "Fe2PdAl2B2", "space_group": "Cmmm", "property": "magnetic moments under pressure", "method": {"name": "r²SCAN, from cells of slightly less and more volume with the shape and atoms relaxed, at 0 K", "program": "dft", "known_error": "In our tests of r²SCAN on three strongly magnetic metals, the net moment's fall with pressure was within 12% of the measured one in two of them, but three times too small in YFe₂, and in 29 crystals whose d ln m/d ln V was 1 or more, another meta-GGA found no magnetic order in half, and typically differed by a factor of two in the rest."}, "notes": ["The remaining notes are on the crystal's structure and ground state.", "r²SCAN puts the magnetic metals Cr, Fe and Co too low in energy beside many of their compounds, so one that has been made can seem unstable, most of all where that element is among its competing phases.", "r²SCAN can give a metal moments that are too large, or that the real one lacks, and can choose the wrong order."], "values": {"log_moment_slope_with_log_volume": 0.95, "hydrostatic_bulk_modulus_GPa": 199}, "structure": {"cell": {"a": 2.918, "b": 17.422, "c": 2.905}, "sites": [["Fe", "4i", 0, 0.186, 0], ["Pd", "2a", 0, 0, 0], ["Al", "4j", 0, 0.4073, 0.5], ["B", "4j", 0, 0.2776, 0.5]], "relaxed_in": "r²SCAN", "starting_structure": "a calculated one, made by putting other elements into a structure from the Materials Project or the Crystallography Open Database and relaxing it with the learned potential PET-OMat"}, "ground_state": {"method": "r²SCAN", "program": "dft", "energy_above_hull_meV_per_atom": 31, "magnetic_order": "antiferromagnetic"}, "notes_on_the_results": {"notes": ["With 2% less and more volume (steps of 0.02 in ln V), and the shape and atoms relaxed, in the same magnetic order, the pressure changes by +4.16 and −3.79 GPa, which is a bulk modulus of 199 GPa. Each 1% of volume changes a by 0.30%, b by 0.35% and c by 0.35%.", "The integral of the spin density's size, which is 0.55 μB per atom, changes by −1.87% when squeezed and by +1.94% when stretched, so d ln m/d ln V is 0.95."]}, "run_times": {"this_property": ["r²SCAN relaxation in a fixed cell, 6 runs (14 atoms, 576 k-points, spin-polarised): from 33 s (1 step) to 75 s (4 steps) on 16 vCPUs (Intel Xeon), summing to 5.7 min."]}}